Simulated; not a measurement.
{"formula": "BaDy2PdO5", "space_group": "P4/mbm", "property": "elastic stiffness", "method": {"name": "r²SCAN, from the stresses under strains of about 1% with the atoms relaxed, at 0 K", "program": "our DFT code", "known_error": "In our tests of r²SCAN on semiconductors and insulators without moments, the bulk modulus was typically 6% from the measured one (167 crystals), and the shear modulus 4%, mostly too high (57)."}, "notes": ["The constants are the independent ones, in Voigt's notation, with x along a and y in the plane of a and b.", "The first three moduli are a polycrystal's, as Hill's means of Reuss's and Voigt's bounds, and they give the sound speeds and the Debye temperature. The hydrostatic bulk modulus is a single crystal's, in the limit of zero pressure. The minimum conductivity is Cahill's estimate of what vibrations alone would carry in the same solid fully disordered, at high temperature, and isn't the crystal's.", "An elastically stable crystal can still have unstable vibrations.", "With 4f held in the core, any softening from those electrons' order or their response to a strain is left out. In our tests on 19 such crystals of trivalent lanthanides, eight of them elements, the bulk modulus was typically 4% from the measured one.", "The remaining notes are on the crystal's structure and ground state.", "Dy is calculated as trivalent, with its 4f electrons held in the core, so their moment and levels are left out. Its PAW file is pslibrary's, regenerated with an added f projector that was set by agreement with VASP.", "The gap in r²SCAN is usually too narrow, but the 4f levels that are left out, above all Pr's and Tb's, can really lie inside a wide gap, and make the real one narrower still."], "values": {"bulk_modulus_GPa": 150, "shear_modulus_GPa": 71.5, "young_modulus_GPa": 185, "poisson_ratio": 0.29, "elastically_stable": true, "elastic_constants_GPa": {"C11": 224, "C12": 124, "C13": 89.3, "C33": 302, "C44": 67.2, "C66": 84.1}, "density_g_per_cm3": 8.68, "hydrostatic_bulk_modulus_GPa": 150, "bulk_modulus_bounds_GPa": [150, 151], "shear_modulus_bounds_GPa": [69.6, 73.5], "universal_anisotropy_index": 0.29, "bulk_over_shear_modulus": 2.1, "young_moduli_along_x_y_z_GPa": [149, 149, 256], "linear_compressibilities_along_x_y_z_per_TPa": [2.38, 2.38, 1.9], "longitudinal_sound_speed_km_per_s": 5.32, "transverse_sound_speed_km_per_s": 2.87, "mean_sound_speed_km_per_s": 3.21, "debye_temperature_K": 398, "minimum_lattice_thermal_conductivity_W_per_m_K": 1.1}, "structure": {"cell": {"a": 6.512, "c": 5.855}, "sites": [["Ba", "2a", 0, 0, 0], ["Dy", "4h", 0.1731, 0.6731, 0.5], ["Pd", "2d", 0, 0.5, 0], ["O", "2b", 0, 0, 0.5], ["O", "8k", 0.3591, 0.8591, 0.259]], "relaxed_in": "r²SCAN", "starting_structure": "a measured one from the Crystallography Open Database"}, "ground_state": {"method": "r²SCAN", "program": "our DFT code", "energy_above_hull_meV_per_atom": 0, "magnetic_order_without_4f_moments": "none"}, "run_times": {"this_property": ["Our DFT code, r²SCAN relaxation in a fixed cell for the elastic constants, 5 runs (18 atoms, 5×5×5 k-mesh, 4 steps): 13 to 27 s each on 16 vCPUs (AMD EPYC), summing to 97 s."]}}